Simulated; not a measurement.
{"formula": "FeV2O6", "space_group": "P2_1/c", "property": "electric field gradients and quadrupole couplings", "method": {"name": "r²SCAN+U (U = 2.5 eV on Fe and 1 eV on V)", "program": "dft", "known_error": "In our tests on 74 crystals, none a known magnet or with a U, 83 quadrupole couplings lay typically 10% from the measured ones, but small ones can be far off, and in four salts with nearly degenerate d orbitals Fe's Mössbauer splittings were mostly 1.6 to 3 times too large."}, "notes": ["The gradients are for atoms at rest. Vzz is the tensor's principal value of largest size. A coupling is the size of eQVzz/h, for the isotope's tabulated quadrupole moment Q (Stone, IAEA, INDC(NDS)-0833, 2021). A site's number counts its element's sites in the structure's order.", "The gradients are those of the magnetic state, whose order, uneven filling of the orbitals or slight distortion can give a site a gradient or an asymmetry that the structure's symmetry forbids. Where it makes a site's atoms differ, the largest is given. An NQR line leaves out the hyperfine field of that order, which would split it.", "The remaining notes are on the crystal's structure and ground state.", "In our tests on oxides, the gap in r²SCAN with a U missed measured ones by 0.5 eV on average, and was about as often too wide as too narrow.", "r²SCAN+U can choose the wrong magnetic order, or give one to a crystal that really has none.", "With a U, an order of the d orbitals can distort a crystal far more than it really does."], "caution": "Some of these results are doubtful; see the notes after them.", "values": {"sites": {"Fe": {"Vzz_1e21_V_per_m2": -4.56, "asymmetry": 0.55}, "V1": {"Vzz_1e21_V_per_m2": 5.89, "asymmetry": 0.32, "Vzz_axis": "towards a neighbouring O", "isotope": "51V", "quadrupole_coupling_size_MHz": 7.41, "highest_NQR_line_MHz": 1.57}, "V2": {"Vzz_1e21_V_per_m2": 5.56, "asymmetry": 0.45, "Vzz_axis": "at 25° to its shortest bond (to O)", "isotope": "51V", "quadrupole_coupling_size_MHz": 6.99, "highest_NQR_line_MHz": 1.47}, "O1": {"Vzz_1e21_V_per_m2": -5.73, "asymmetry": 0.44, "isotope": "17O", "quadrupole_coupling_size_MHz": 3.55, "highest_NQR_line_MHz": 1.03}, "O2": {"Vzz_1e21_V_per_m2": -2.65, "asymmetry": 0.93, "isotope": "17O", "quadrupole_coupling_size_MHz": 1.64, "highest_NQR_line_MHz": 0.439}, "O3": {"Vzz_1e21_V_per_m2": -2.73, "asymmetry": 0.2, "isotope": "17O", "quadrupole_coupling_size_MHz": 1.69, "highest_NQR_line_MHz": 0.503}, "O4": {"Vzz_1e21_V_per_m2": -3.23, "asymmetry": 0.68, "isotope": "17O", "quadrupole_coupling_size_MHz": 2.0, "highest_NQR_line_MHz": 0.558}, "O5": {"Vzz_1e21_V_per_m2": -4.17, "asymmetry": 0.99, "isotope": "17O", "quadrupole_coupling_size_MHz": 2.58, "highest_NQR_line_MHz": 0.683}, "O6": {"Vzz_1e21_V_per_m2": -4.77, "asymmetry": 0.6, "isotope": "17O", "quadrupole_coupling_size_MHz": 2.95, "highest_NQR_line_MHz": 0.835}}}, "structure": {"cell": {"a": 4.836, "b": 13.451, "c": 5.494, "beta": 91.09}, "sites": [["Fe", "4e", 0.2428, 0.0008, 0.3136], ["V", "4e", 0.2361, 0.6629, 0.3317], ["V", "4e", 0.2731, 0.1642, 0.8213], ["O", "4e", 0.0572, 0.5954, 0.6022], ["O", "4e", 0.0913, 0.2496, 0.6419], ["O", "4e", 0.0985, 0.5796, 0.1215], ["O", "4e", 0.4087, 0.0808, 0.6209], ["O", "4e", 0.4175, 0.7403, 0.619], ["O", "4e", 0.4231, 0.0943, 0.1109]], "relaxed_in": "r²SCAN+U (U = 2.5 eV on Fe and 1 eV on V)", "starting_structure": "a guess, made by putting other elements into a known structure and scaling its cell"}, "ground_state": {"method": "r²SCAN+U", "program": "dft", "energy_above_hull_meV_per_atom": 25, "magnetic_order": "antiferromagnetic"}, "notes_on_the_results": {"notes": ["By Löwdin's projections, V1's d orbitals hold 3.14 electrons, and dxy + dx²−y² − (dxz + dyz)/2 − dz² is +0.51, with z along the axis of Vzz; V2's d orbitals hold 3.13 electrons, and dxy + dx²−y² − (dxz + dyz)/2 − dz² is +0.02, with z along the axis of Vzz. These counts move charge from anions to cations, so they compare only between sites with like neighbours, and to about 0.03 electron. A positive imbalance makes Vzz more positive, but uneven p orbitals, which aren't counted, often outweigh it.", "Where the asymmetry is near 1, Vzz's sign and axis say little.", "The remaining notes are on the crystal's structure and ground state.", "The crystal's relaxation began in space group Pbcn with 36 atoms in the primitive cell, and didn't keep that symmetry.", "Another structure of this formula, one from the Materials Project in space group C2/c, lies 10 meV per atom below the crystal.", "The electrons with a U may settle in several states, and this is the lowest that a search found in this cell."]}, "run_times": {"this_property": ["r²SCAN+U single point with electric field gradients (72 atoms, 60 k-points, spin-polarised): 2.4 min on 16 vCPUs (AMD EPYC).", "r²SCAN+U single point (72 atoms, 60 k-points, spin-polarised): 3.0 min on 16 vCPUs (AMD EPYC).", "Together these used 87 vCPU-minutes."]}}